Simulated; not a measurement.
{"formula": "EuDyCuS3", "space_group": "Pnma", "property": "Mössbauer parameters", "of": {"nucleus": "151Eu"}, "method": {"name": "r²SCAN", "program": "our DFT code", "known_error": "In our tests its isomer shifts missed 26 measured ones by 1.3 mm/s on average, of a range of 14."}, "notes": ["The parameters are for atoms at rest. Velocities are for the γ ray of 21.54 keV. The coupling is eQVzz, for the ground level's tabulated quadrupole moment Q of +903 mb (Stone, IAEA, INDC(NDS)-0833, 2021).", "Spin–orbit coupling is left out, which can move the gradients at and beside Eu. In our tests it moved some heavy elements' by next to nothing, and Bi's in Bi₂Se₃ by over half.", "The gradients are those of the magnetic state, whose order, uneven filling of the orbitals or slight distortion can give a site a gradient or an asymmetry that the structure's symmetry forbids.", "The remaining notes are on the crystal's structure and ground state.", "Dy is calculated as trivalent, with its 4f electrons held in the core, so their moment and levels are left out. Its PAW file is pslibrary's, regenerated with an added f projector that was set by agreement with VASP.", "r²SCAN can make the volume of a compound of divalent Eu 5% too small.", "r²SCAN puts europium's filled 4f states too high, so the real gap may be much wider than r²SCAN's.", "r²SCAN can choose the wrong magnetic order, or give one to a crystal that really has none."], "caution": "The crystal's structure or ground state is in some doubt; see the notes after the results.", "structure": {"cell": {"a": 10.229, "b": 3.897, "c": 12.779}, "sites": [["Eu", "4c", 0.2202, 0.25, 0.0005], ["Dy", "4c", 0.4802, 0.25, 0.7596], ["Cu", "4c", 0.2684, 0.25, 0.275], ["S", "4c", 0.0975, 0.25, 0.3933], ["S", "4c", 0.2351, 0.25, 0.6708], ["S", "4c", 0.4511, 0.25, 0.3826]], "relaxed_in": "r²SCAN", "starting_structure": "a calculated one from the Materials Project"}, "values": {"sites": {"Eu": {"isomer_shift_mm_per_s": -12.6, "quadrupole_coupling_mm_per_s": -4.36, "Vzz_1e21_V_per_m2": -3.47, "asymmetry": 0.72, "Vzz_axis": "along b"}}}, "ground_state": {"method": "r²SCAN", "program": "our DFT code", "energy_above_hull_meV_per_atom": 0, "magnetic_order_without_the_4f_moments_of_Dy": "antiferromagnetic", "kind_of_order_is_decided_in_this_method": false}, "notes_on_the_results": {"notes": ["No hyperfine field is given, since in our tests at Eu and Gd its contact part was 3 to 8 times the whole measured field.", "The isomer shift is against EuF₃, from the density at the nucleus by a straight line that is fitted to the measured shifts of 26 sites. It spreads the shifts of Eu(II) about half as widely again as they are measured. For Eu(III) it has held only in oxides and a fluoride. Beside Cl and Br, r²SCAN left that ion partly divalent, and its shift 4 mm/s too low. We haven't compared this nucleus's calculated couplings with measured ones. Any hyperfine field from the 4f moments of Dy is left out.", "The remaining notes are on the crystal's structure and ground state.", "The magnetic order is undecided, since the lowest states are too close to rank with confidence."]}, "run_times": {"this_property": ["Our DFT code, r²SCAN single point with electric field gradients (24 atoms, 84 k-points, spin-polarised): 1.7 min on 16 vCPUs (AMD EPYC)."]}}